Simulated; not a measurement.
{"formula": "SnN7H16Se3", "space_group": "P-1", "property": "Bader charges", "method": {"name": "r²SCAN+rVV10, with Bader's analysis of the density", "program": "our DFT code", "known_error": "In our tests on over 100 crystals, our DFT code's and VASP's mean charges of an element differed by 0.01 e in the median, and by about 0.3 e at most, in perchlorates, where our DFT code's match a calculation with all the electrons."}, "notes": ["Sites are numbered by element in the order of the structure's list, and are given only where an element's atoms differ by 0.05 e or more.", "A Bader charge is not an oxidation state: in a salt it's usually smaller, and in an alloy it also counts how the atoms share the space.", "Our own script averages the atoms' charges, and gives any maximum of the density on a bond between two like atoms of a non-metal or metalloid to those atoms.", "The values leave out spin–orbit coupling.", "The remaining notes are on the crystal's structure and ground state.", "In a crystal of molecules, the gap in r²SCAN+rVV10 was typically 35 to 45% narrower than by G₀W₀ in our tests."], "values": {"mean_charges_e": {"Sn": 1.25, "N": -0.79, "H": 0.43, "Se": -0.88}, "charges_of_unlike_sites_e": {"N1": -0.78, "N2": -0.8, "N3": -0.75, "N4": -0.85, "N5": -0.72, "N6": -0.79, "N7": -0.82, "H1": 0.38, "H2": 0.41, "H3": 0.4, "H4": 0.4, "H5": 0.41, "H6": 0.52, "H7": 0.4, "H8": 0.39, "H9": 0.51, "H10": 0.42, "H11": 0.52, "H12": 0.44, "H13": 0.4, "H14": 0.41, "H15": 0.44, "H16": 0.46, "Se1": -0.84, "Se2": -0.92, "Se3": -0.88}, "mean_basin_volumes_Å3": {"Sn": 20.6, "N": 14.2, "H": 3.4, "Se": 37.5}}, "structure": {"cell": {"a": 6.579, "b": 9.456, "c": 9.695, "alpha": 93.82, "beta": 99.13, "gamma": 103.73}, "sites": [["Sn", "2i", 0.1971, 0.1152, 0.1269], ["N", "2i", 0.0359, 0.6221, 0.213], ["N", "2i", 0.0646, 0.5322, 0.8197], ["N", "2i", 0.068, 0.7503, 0.5322], ["N", "2i", 0.227, 0.6927, 0.6136], ["N", "2i", 0.3736, 0.2347, 0.6878], ["N", "2i", 0.3856, 0.4863, 0.4736], ["N", "2i", 0.4614, 0.7571, 0.193], ["H", "2i", 0.0313, 0.3234, 0.8624], ["H", "2i", -0.0039, 0.6549, 0.3052], ["H", "2i", 0.0027, 0.8046, 0.6013], ["H", "2i", 0.0321, 0.4234, 0.1276], ["H", "2i", 0.1475, 0.8308, 0.4801], ["H", "2i", 0.158, 0.6317, 0.6911], ["H", "2i", 0.2082, 0.5462, 0.8847], ["H", "2i", 0.2417, 0.1645, 0.7101], ["H", "2i", 0.2788, 0.6185, 0.5476], ["H", "2i", 0.3177, 0.3922, 0.5123], ["H", "2i", 0.3133, 0.6917, 0.209], ["H", "2i", 0.3595, 0.7744, 0.6603], ["H", "2i", 0.3665, 0.4599, 0.3674], ["H", "2i", 0.4132, 0.1789, 0.606], ["H", "2i", 0.438, 0.8588, 0.1751], ["H", "2i", 0.4957, 0.2884, 0.8956], ["Se", "2i", 0.2157, 0.9297, 0.921], ["Se", "2i", 0.3161, 0.0351, 0.3574], ["Se", "2i", 0.37, 0.3689, 0.0898]], "relaxed_in": "r²SCAN+rVV10", "starting_structure": "a measured one from the Crystallography Open Database"}, "ground_state": {"method": "r²SCAN+rVV10", "program": "our DFT code", "energy_above_hull_meV_per_atom": 138, "magnetic_order": "none"}, "run_times": {"this_property": ["Our DFT code, r²SCAN+rVV10 single point with Bader charges (54 atoms, 72 k-points): 39 s on 16 vCPUs (Intel Xeon)."]}}